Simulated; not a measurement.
{"formula": "Ca4AlGe3", "space_group": "Pmm2", "property": "relaxed structure and formation energy", "method": {"name": "r²SCAN", "program": "dft", "known_error": "On alloys and other crystals with few anions or none in our tests, it missed measured formation enthalpies by 0.05 eV per atom and volumes by 1.5% on average. Its competing phases and elements may have used any of our builds. Put on one zero, their energies agreed within 0.13 meV per atom in nine of ten, but about one magnetic run in fifty ended in another state."}, "notes": ["A learned potential took the relaxation's first steps, and DFT finished it. No distortion of lower symmetry was looked for, except any that an order of spins or orbitals brings, so the crystal may be unstable against one.", "The hull is built from a list of measured and predicted phases of these elements, in the same method. Most of those were relaxed by a learned potential and then loosely by DFT, which in a few left the potential's cell as it was.", "The states at the Fermi level are averaged over about 0.1 eV.", "A label such as Ca1 counts that element's sites, in the structure's order.", "The formation energy is relative to fcc Ca, fcc Al and diamond Ge.", "Our list of phases has no other structure of this formula, so none was compared."], "structure": {"cell": {"a": 4.095, "b": 4.558, "c": 10.928}, "sites": [["Ca", "1a", 0, 0, 0], ["Ca", "1b", 0, 0.5, 0.4903], ["Ca", "1c", 0.5, 0, 0.2687], ["Ca", "1d", 0.5, 0.5, 0.772], ["Al", "1a", 0, 0, 0.6972], ["Ge", "1b", 0, 0.5, 0.2065], ["Ge", "1c", 0.5, 0, 0.5555], ["Ge", "1d", 0.5, 0.5, 0.0604]], "relaxed_in": "r²SCAN", "before_relaxation": {"source": "a guess, made by putting other elements into a structure that a learned potential had relaxed, and scaling its cell", "space_group": "Pmm2", "cell": {"a": 4.114, "b": 4.562, "c": 10.984}, "sites": [["Ca", "1a", 0, 0, 0], ["Ca", "1b", 0, 0.5, 0.4962], ["Ca", "1c", 0.5, 0, 0.2724], ["Ca", "1d", 0.5, 0.5, 0.7727], ["Al", "1a", 0, 0, 0.7074], ["Ge", "1b", 0, 0.5, 0.2095], ["Ge", "1c", 0.5, 0, 0.5613], ["Ge", "1d", 0.5, 0.5, 0.0613]]}}, "values": {"formation_energy_eV_per_atom": -0.67, "energy_above_hull_meV_per_atom": 15, "cohesive_energy_eV_per_atom": 3.62, "band_gap_eV": 0.0, "states_at_fermi_level_per_eV_per_atom": 0.23, "unenhanced_sommerfeld_coefficient_mJ_per_K2_per_mol_of_atoms": 0.55, "density_g_per_cm3": 3.3, "volume_Å3_per_atom": 25.5, "magnetic_order": "none", "dimensions_of_bonding": 3, "is_polar": true, "nearest_neighbours_Å": {"Al–Ge": 2.57, "Ge–Ge": 2.6, "Ca–Ge": 3.1}, "neighbours": {"Ca1": "6 Ge (4 at 3.13 and 2 at 3.21 Å), 1 Al at 3.31 Å and 6 Ca (2 at 3.58 and 4 at 3.95 Å)", "Ca2": "5 Ge (1 at 3.10 and 4 at 3.15 Å), 2 Al at 3.21 Å and 6 Ca (2 at 3.70 and 4 at 3.91 Å)", "Ca3": "7 Ge (1 at 3.13, 4 at 3.14 and 2 at 3.22 Å) and 6 Ca (2 at 3.58 and 4 at 3.91 Å)", "Ca4": "3 Ge (1 at 3.15 and 2 at 3.29 Å), 4 Al at 3.17 Å and 6 Ca (2 at 3.70 and 4 at 3.95 Å)", "Al": "2 Ge at 2.57 Å (106° apart) and 7 Ca (4 at 3.17, 2 at 3.21 and 1 at 3.31 Å)", "Ge1 and Ge3": "2 Ge at 2.60 Å (104° apart) and 7 Ca at 3.10 to 3.22 Å", "Ge2": "2 Al at 2.57 Å (106° apart) and 7 Ca (1 at 3.13, 4 at 3.15 and 2 at 3.29 Å)"}, "lowest_mixture_of_other_formulas": [{"formula": "Ca3Al2Ge2", "space_group": "Immm", "share_of_atoms": 0.438, "formation_energy_eV_per_atom": -0.608, "structure_is_from": "the Materials Project"}, {"formula": "CaGe", "space_group": "Cmcm", "share_of_atoms": 0.375, "formation_energy_eV_per_atom": -0.757, "structure_is_from": "the Materials Project"}, {"formula": "Ca2Ge", "space_group": "Pnma", "share_of_atoms": 0.188, "formation_energy_eV_per_atom": -0.723, "structure_is_from": "the Materials Project"}], "energy_above_that_mixture_meV_per_atom": 15}, "notes_on_the_results": {"notes": ["No moments survive from a start with parallel spins."]}, "run_times": {"relaxation_and_ground_state": ["The learned potential PET-MAD, first guess at the structure, which DFT may not use (8 atoms): 14 s on 4 vCPUs (AMD EPYC).", "r²SCAN single point, 4 runs (8 atoms): from 10 s (180 k-points, light settings) to 29 s (432 k-points) on 4 vCPUs (AMD EPYC), summing to 76 s.", "r²SCAN relaxation (8 atoms, 192 k-points, 6 steps): 11 s on 16 vCPUs (AMD EPYC).", "r²SCAN single point with band energies (8 atoms, 240 k-points, bands at 219 k-points): 11 s on 16 vCPUs (AMD EPYC).", "Together these used 12 vCPU-minutes."]}}